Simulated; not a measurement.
{"formula": "Ag5TeS6", "space_group": "C2/m", "property": "relaxed structure and formation energy", "method": {"name": "r²SCAN", "program": "dft", "known_error": "On compounds other than oxides and halides in our tests, it missed measured formation enthalpies by 0.06 eV per atom and volumes by 1.6% on average. Its competing phases and elements may have used any of our builds. Put on one zero, their energies agreed within 0.13 meV per atom in nine of ten, but about one magnetic run in fifty ended in another state."}, "notes": ["A learned potential took the relaxation's first steps, and DFT finished it. No distortion of lower symmetry was looked for, except any that an order of spins or orbitals brings, so the crystal may be unstable against one.", "The values with spin–orbit coupling rest on a further run, with no atom moved. All the others leave it out.", "The hull is built from a list of measured and predicted phases of these elements, in the same method. Most of those were relaxed by a learned potential and then loosely by DFT, which in a few left the potential's cell as it was.", "In our tests the cohesive energies of 22 transition metals missed by 0.4 eV per atom on average, and a compound carries its elements' errors in proportion.", "The states at the Fermi level are averaged over about 0.1 eV.", "A label such as Ag1 counts that element's sites, in the structure's order.", "The formation energy is relative to fcc Ag, trigonal Te and orthorhombic S₈.", "Our list of phases has no other structure of this formula, so none was compared."], "caution": "Some of these results are doubtful; see the notes after them.", "values": {"formation_energy_eV_per_atom": -0.036, "energy_above_hull_meV_per_atom": 60, "cohesive_energy_eV_per_atom": 2.9, "band_gap_eV": 0.0, "states_at_fermi_level_per_eV_per_atom": 0.57, "unenhanced_sommerfeld_coefficient_mJ_per_K2_per_mol_of_atoms": 1.35, "density_g_per_cm3": 6.14, "volume_Å3_per_atom": 19.35, "magnetic_order": "none", "formation_energy_with_spin_orbit_eV_per_atom": -0.033, "band_gap_with_spin_orbit_eV": 0.0, "states_at_fermi_level_with_spin_orbit_per_eV_per_atom": 0.57, "dimensions_of_bonding": 3, "is_polar": false, "nearest_neighbours_Å": {"Ag–S": 2.53, "Te–S": 2.64}, "neighbours": {"Ag1": "6 S (4 at 2.68 and 2 at 2.82 Å) [AgS₆ octahedron]", "Ag2": "6 S (2 at 2.53, 2 at 2.73 and 2 at 2.76 Å) [AgS₆ octahedron, angles 85 to 98°]", "Ag3": "6 S (2 at 2.58, 2 at 2.63 and 2 at 2.93 Å) [AgS₆ octahedron, uneven bonds, angles 84 to 94°]", "Te": "6 S (4 at 2.64 and 2 at 2.66 Å) [TeS₆ octahedron]", "S1": "5 Ag (2 at 2.58, 2 at 2.73 and 1 at 2.82 Å) and 1 Te at 2.66 Å", "S2": "5 Ag at 2.53 to 2.93 Å and 1 Te at 2.64 Å"}, "shortest_distances_of_other_pairs_Å": {"Ag–Ag": 3.58}, "lowest_mixture_of_other_formulas": [{"formula": "Ag2TeS3", "space_group": "Cc", "share_of_atoms": 0.5, "formation_energy_eV_per_atom": -0.09, "structure_is_from": "the Materials Project"}, {"formula": "AgS2", "space_group": "Pa-3", "share_of_atoms": 0.25, "formation_energy_eV_per_atom": -0.08, "structure_is_by_analogy": true}, {"formula": "Ag2S", "space_group": "Cmcm", "share_of_atoms": 0.25, "formation_energy_eV_per_atom": -0.125, "structure_is_from": "the Materials Project"}], "energy_above_that_mixture_meV_per_atom": 60}, "structure": {"cell": {"a": 6.673, "b": 11.27, "c": 6.605, "beta": 110.75}, "sites": [["Ag", "2a", 0, 0, 0], ["Ag", "4g", 0, 0.341, 0], ["Ag", "4h", 0, 0.1709, 0.5], ["Te", "2d", 0, 0.5, 0.5], ["S", "4i", 0.2353, 0, 0.7203], ["S", "8j", 0.2278, 0.3348, 0.7645]], "relaxed_in": "r²SCAN", "before_relaxation": {"source": "a calculated one from the Alexandria database", "space_group": "C2/m", "cell": {"a": 6.733, "b": 11.327, "c": 6.655, "beta": 110.89}, "sites": [["Ag", "2a", 0, 0, 0], ["Ag", "4g", 0, 0.3415, 0], ["Ag", "4h", 0, 0.1715, 0.5], ["Te", "2d", 0, 0.5, 0.5], ["S", "4i", 0.2326, 0, 0.7181], ["S", "8j", 0.2257, 0.3345, 0.7668]]}}, "notes_on_the_results": {"notes": ["In a separate calculation of its elastic constants at 0 K, a strain lowered the structure's energy, so it came out mechanically unstable. These values are for it undistorted.", "Through their 6 S, Ag1 and Ag2 each share edges with 10 Ag and 2 Te, and corners with 4 Ag (Ag–S–Ag 171 to 179°) and 2 Te. Through its 6 S, Ag3 shares edges with 9 Ag and 3 Te, and corners with 6 Ag (Ag–S–Ag 171 to 179°). Through its 6 S, Te shares edges with 12 Ag, and corners with 6 Ag.", "No lower state came from starting with parallel or opposed spins."]}, "run_times": {"relaxation_and_ground_state": ["The learned potential PET-MAD, first guess at the structure, which DFT may not use (12 atoms): 17 s on 4 vCPUs (AMD EPYC).", "r²SCAN single point, 2 runs (12 atoms): 14 s (36 k-points, spin-polarised) and 17 s (160 k-points, light settings) on 4 vCPUs (Intel Xeon).", "r²SCAN single point, 9 runs: from 11 s (12 atoms, 160 k-points, spin-polarised, light settings) to 40 s (24 atoms, 80 k-points, spin-polarised, light settings) on 16 vCPUs, summing to 3.0 min.", "r²SCAN relaxation (12 atoms, 180 k-points, 6 steps): 23 s on 16 vCPUs (Intel Xeon).", "r²SCAN single point with band energies (12 atoms, 6×6×6 k-mesh, bands at 276 k-points): 23 s on 16 vCPUs (Intel Xeon).", "r²SCAN single point with density of states (12 atoms, 84 k-points, 672-point k-mesh for the density of states): 15 s on 16 vCPUs (Intel Xeon).", "r²SCAN+SOC single point with density of states (12 atoms, 84 k-points, 672-point k-mesh for the density of states): 45 s on 16 vCPUs (Intel Xeon).", "Together these used 80 vCPU-minutes."]}}